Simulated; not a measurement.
{"formula": "TiRh2Pd", "space_group": "P4/mmm", "property": "plasma frequency and Fermi velocity", "method": {"name": "r²SCAN", "program": "The DFT code and BoltzTraP2 26.3.1", "known_error": "In our tests on 28 metals, its plasma frequencies missed the measured ones by 13% in the median and were mostly too high, most of all in the magnets Fe and FeSn, at 1.7 and 2.6 times the measured."}, "notes": ["BoltzTraP2 interpolated the bands from 320 irreducible k-points. The sums over the Fermi surface are at 300 K, without spin–orbit coupling. The plasma frequency is Drude's, unscreened. All electrons are taken to have one mean free path λ, which isn't calculated. Correlations that make electrons heavier are left out."], "structure": {"cell": {"a": 3.881, "c": 3.764}, "sites": [["Ti", "1a", 0, 0, 0], ["Rh", "2e", 0, 0.5, 0.5], ["Pd", "1c", 0.5, 0.5, 0]], "relaxed_in": "r²SCAN", "starting_structure": "a calculated one from the Alexandria database"}, "values": {"plasma_frequency_eV": 5.4, "rms_fermi_velocity_1e5_m_per_s": 4.68, "resistivity_times_mean_free_path_1e-16_ohm_m2": 8.28, "lowest_plasma_frequency_eV": 5.12, "highest_plasma_frequency_eV": 5.53, "resistivity_times_mean_free_path_along_best_axis_1e-16_ohm_m2": 7.89, "resistivity_times_mean_free_path_along_worst_axis_1e-16_ohm_m2": 9.2}, "ground_state": {"method": "r²SCAN", "program": "dft", "energy_above_hull_meV_per_atom": 39, "magnetic_order": "none"}, "notes_on_the_results": {"notes": ["The plasma frequency is 5.53 eV in the ab plane and 5.12 along c, with a root mean square of 5.40. On their own k-mesh, these sums have 0.72 states per eV and atom at the Fermi level.", "The resistivity times λ is 7.89 × 10⁻¹⁶ Ω m² in the ab plane and 9.20 along c, with a harmonic mean of 8.28."]}, "run_times": {"this_property": ["r²SCAN single point with band energies, 3 runs (4 atoms, 700 k-points): from 7 s (bands at 135 k-points) to 12 s (bands at 320 k-points) on 4 vCPUs (AMD EPYC), summing to 28 s.", "BoltzTraP2, band interpolation and Boltzmann transport, 2 runs (4 atoms, 5 bands): 8 s (135 irreducible k-points) and 8 s (320 irreducible k-points) on 4 vCPUs (AMD EPYC).", "Together these used 2.9 vCPU-minutes."]}}